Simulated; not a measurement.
{"material": "amorphous Zr₇₆Ta₂₄ oxide", "family": "optical oxide films and glasses", "design": {"base": "Zr", "second": "Ta", "second_percent": 24, "third": null, "third_percent": 0, "fourth": null, "fourth_percent": 0}, "nominal_atomic_percent": {"O": 67.95, "Ta": 7.69, "Zr": 24.36}, "method": "One cell of this glass, which learned potentials quenched from the melt and DFT then relaxed. One cell's values scatter about the glass's. Springs kept the hot anions from pairing. So fast a quench leaves more disorder than a real glass has, and the composition may really crystallise or unmix. VASP then calculated the cells in r²SCAN+rVV10 at one k-point, without spin. A cell counts as relaxed if no force is over 0.15 eV/Å. A learned potential proposes how the ions follow a strain or a field, and directions in which it slides are pinned. That can leave one cell's modulus a fifth too high. The moduli are Voigt's averages, an upper bound. Neighbours are counted within 1.32 times the cation's usual distance to its three nearest anions, and their means are over the cations. The mean bond length averages each kind of bond's median. The formation energy is from the elements' crystals and molecules, whose runs had their own cutoff and k-meshes, with no correction. The electrons' responses are plain r²SCAN's. The spectrum is of independent electrons on a finer mesh, with the empty bands raised by HSE06's shift. Tauc's line is fitted where α is 30,000 to 200,000 per cm, and no gap is given where it ends well below the cells' lowest transitions. The index is at 633 nm, from ε∞ in a finite field, with that spectrum's dispersion.", "check_against_measurements": {"summary": "Against measurements on dense films and bulk glasses of oxides and oxynitrides, this method's mean error, and its root-mean-square error in a change, were: density 1% low and 5% (45 cases); Young's modulus 18% low and 21% (29 cases); index 1% high and 3% (34 cases); dielectric constant κ 3% low and 37% (76 cases); Tauc gap 13% low and 23% (31 cases, and 1 with no value). Over amorphous materials of all sorts, they were 1% high and 2% for 50 bond lengths, and 1% high and 13% for 53 coordination numbers. No formation energy or thermal conductivity was compared.", "properties": {"density": {"bar": "met", "least_change_taken_as_resolved": "12%"}, "Young's modulus": {"bar": "missed, with an error in a change of 21% (23% among films), against a bar of 11% and 64% for predicting no change", "least_change_taken_as_resolved": "26%"}, "refractive index": {"bar": "missed, with an error in a change of 4.1% among films, against a bar of 3.5% and 19% for predicting no change", "least_change_taken_as_resolved": "7%"}, "dielectric constant κ": {"bar": "missed, with an error in a change of 37% (45% among films), against a bar of 15% and 90% for predicting no change", "least_change_taken_as_resolved": "57%"}, "Tauc gap": {"bar": "missed, with an error in a change of 23%, against a bar of 9% and 39% for predicting no change", "least_change_taken_as_resolved": "26%"}, "mean bond length": {"bar": "missed, with an error in a change of 2.7% among films, against a bar of 2% and 22% for predicting no change", "least_change_taken_as_resolved": "4%"}, "mean coordination number": {"bar": "missed, with an error in a change of 13% (15% among films), against a bar of 10% and 69% for predicting no change", "least_change_taken_as_resolved": "17%"}}}, "known_limit": "In the comparison with measurements, five of nine films with much La or Zr had a calculated κ of 1.6 to 1.8 times the measured one, though two of LaLuO₃ had a third too little. So a rise in κ that comes from adding either may not be real.", "atoms_in_the_cell": {"O": 70, "Ta": 8, "Zr": 25}, "density_g_per_cm3": 6.212, "youngs_modulus_gpa": 136.164, "mean_coordination": 6.364, "mean_bond_length_angstrom": 2.097, "formation_energy_ev_per_atom": -3.497, "bulk_modulus_gpa": 125.453, "shear_modulus_gpa": 51.612, "failures": [], "structure_from_the_learned_potential": {"cubic_cell_side_angstrom": 10.915, "positions_angstrom": {"O": [[6.043, 0.517, 8.661], [9.224, 5.533, 10.829], [9.449, 8.32, 0.872], [3.972, 4.703, 2.281], [4.26, 4.828, 10.757], [6.648, 8.91, 0.66], [1.382, 5.564, 4.54], [2.889, 10.781, 3.598], [8.42, 8.265, 4.117], [8.123, 4.32, 7.109], [9.158, 3.701, 9.197], [5.897, 0.917, 0.81], [5.027, 0.081, 5.949], [3.977, 5.454, 4.848], [10.128, 1.202, 5.173], [7.183, 5.854, 5.113], [6.556, 6.509, 10.516], [0.488, 2.471, 2.974], [1.222, 7.698, 6.425], [5.023, 7.053, 2.282], [5.428, 3.208, 5.758], [3.333, 10.315, 0.444], [8.996, 9.612, 6.278], [7.052, 6.609, 7.729], [3.892, 8.581, 6.576], [7.472, 0.163, 4.674], [10.774, 0.041, 2.743], [10.15, 10.167, 8.385], [7.997, 9.968, 9.86], [9.804, 4.54, 4.918], [4.953, 8.712, 9.463], [7.846, 1.697, 10.104], [10.706, 3.064, 0.245], [8.856, 1.74, 1.564], [3.014, 7.841, 4.332], [9.107, 4.423, 2.322], [8.804, 7.77, 9.307], [2.526, 2.434, 4.973], [3.048, 6.748, 9.362], [5.181, 9.877, 2.867], [6.77, 9.179, 7.604], [1.614, 4.908, 1.83], [2.011, 4.291, 9.913], [2.681, 9.809, 8.862], [3.936, 2.094, 10.553], [7.801, 1.553, 6.882], [5.351, 1.665, 3.706], [0.809, 8.491, 10.09], [7.537, 6.442, 2.295], [9.44, 6.87, 6.661], [0.264, 3.332, 6.944], [1.107, 1.729, 8.805], [3.6, 1.012, 8.066], [3.214, 3.534, 7.775], [1.666, 1.487, 0.675], [2.51, 7.632, 1.31], [5.959, 8.362, 4.802], [2.144, 5.574, 7.138], [4.551, 6.043, 7.353], [10.785, 5.517, 8.365], [3.396, 2.345, 2.374], [5.573, 3.986, 8.644], [6.221, 4.231, 3.021], [6.651, 3.743, 0.342], [1.57, 0.169, 6.281], [7.798, 2.919, 4.635], [8.035, 10.078, 2.426], [0.229, 9.658, 4.709], [10.185, 10.856, 0.14], [10.631, 6.492, 2.649]], "Ta": [[6.308, 1.412, 5.297], [10.047, 9.172, 10.078], [3.175, 6.733, 6.081], [6.763, 8.215, 9.826], [3.643, 5.016, 8.873], [9.264, 6.586, 1.459], [7.836, 4.627, 3.826], [10.804, 1.38, 1.373]], "Zr": [[7.699, 0.124, 0.701], [6.204, 4.832, 6.85], [6.687, 8.444, 2.841], [1.16, 0.743, 4.26], [9.221, 10.191, 4.119], [0.331, 9.475, 6.639], [2.212, 2.089, 6.985], [0.221, 5.783, 6.329], [0.238, 4.535, 3.227], [4.579, 10.084, 7.891], [2.896, 8.379, 10.41], [8.627, 3.366, 0.238], [8.797, 5.761, 8.577], [9.329, 2.784, 6.119], [5.717, 5.411, 1.25], [7.678, 7.868, 6.076], [2.82, 3.616, 0.834], [0.271, 3.604, 9.14], [4.185, 0.501, 1.915], [4.198, 9.487, 4.637], [5.868, 2.244, 9.823], [8.036, 10.729, 7.924], [4.179, 3.427, 4.009], [2.555, 0.707, 9.852], [2.983, 6.501, 2.778]]}}, "structure_relaxed_by_dft": {"cubic_cell_side_angstrom": 10.903, "positions_angstrom": {"O": [[6.034, 0.517, 8.653], [9.217, 5.527, 10.806], [9.424, 8.307, 0.877], [3.975, 4.7, 2.273], [4.263, 4.808, 10.746], [6.652, 8.898, 0.661], [1.39, 5.553, 4.547], [2.893, 10.77, 3.595], [8.423, 8.246, 4.098], [8.1, 4.322, 7.097], [9.146, 3.685, 9.172], [5.891, 0.923, 0.801], [5.023, 0.076, 5.941], [3.986, 5.441, 4.844], [10.12, 1.201, 5.183], [7.168, 5.85, 5.105], [6.548, 6.497, 10.502], [0.491, 2.46, 2.966], [1.223, 7.681, 6.408], [5.018, 7.045, 2.277], [5.424, 3.197, 5.754], [3.332, 10.304, 0.435], [9.004, 9.591, 6.275], [7.033, 6.609, 7.728], [3.886, 8.566, 6.567], [7.471, 0.142, 4.701], [10.758, 0.034, 2.745], [10.139, 10.166, 8.382], [7.984, 9.957, 9.842], [9.773, 4.541, 4.904], [4.948, 8.707, 9.458], [7.848, 1.693, 10.093], [10.701, 3.067, 0.248], [8.844, 1.748, 1.568], [3.013, 7.834, 4.325], [9.102, 4.42, 2.304], [8.794, 7.762, 9.289], [2.526, 2.44, 4.955], [3.058, 6.746, 9.372], [5.178, 9.865, 2.858], [6.763, 9.163, 7.599], [1.62, 4.896, 1.845], [2.006, 4.297, 9.911], [2.67, 9.796, 8.839], [3.921, 2.094, 10.525], [7.785, 1.565, 6.889], [5.34, 1.648, 3.697], [0.804, 8.478, 10.078], [7.528, 6.418, 2.312], [9.421, 6.849, 6.653], [0.268, 3.361, 6.925], [1.1, 1.746, 8.789], [3.586, 1.012, 8.042], [3.211, 3.535, 7.761], [1.664, 1.47, 0.672], [2.494, 7.621, 1.311], [5.961, 8.355, 4.796], [2.147, 5.578, 7.154], [4.545, 6.046, 7.346], [10.769, 5.525, 8.372], [3.396, 2.34, 2.366], [5.567, 3.985, 8.631], [6.211, 4.208, 3.028], [6.647, 3.734, 0.343], [1.569, 0.172, 6.283], [7.79, 2.898, 4.624], [8.021, 10.087, 2.436], [0.248, 9.641, 4.706], [10.154, 10.838, 0.152], [10.633, 6.478, 2.649]], "Ta": [[6.302, 1.409, 5.287], [10.026, 9.157, 10.07], [3.166, 6.735, 6.063], [6.756, 8.207, 9.798], [3.638, 5.016, 8.867], [9.254, 6.566, 1.464], [7.834, 4.627, 3.82], [10.785, 1.376, 1.371]], "Zr": [[7.693, 0.124, 0.703], [6.172, 4.836, 6.837], [6.68, 8.431, 2.832], [1.159, 0.732, 4.256], [9.221, 10.178, 4.112], [0.34, 9.466, 6.644], [2.203, 2.103, 6.965], [0.226, 5.775, 6.34], [0.239, 4.526, 3.229], [4.576, 10.076, 7.879], [2.886, 8.381, 10.404], [8.622, 3.367, 0.235], [8.774, 5.754, 8.565], [9.307, 2.793, 6.118], [5.713, 5.398, 1.251], [7.674, 7.857, 6.058], [2.822, 3.606, 0.827], [0.269, 3.618, 9.134], [4.18, 0.499, 1.909], [4.195, 9.48, 4.627], [5.862, 2.243, 9.816], [8.032, 10.72, 7.906], [4.18, 3.423, 3.996], [2.543, 0.709, 9.827], [2.965, 6.489, 2.773]]}}, "run_times": ["melt and quench on the learned potential PET-MAD-S 1.6 (with VASP's single points, to correct its pressure), 6 runs (100 to 103 atoms): 6,383 to 8,504 s each on 4 vCPUs (AMD EPYC).", "r²SCAN+rVV10 relaxation in VASP, 6 runs (100 to 103 atoms): 340 to 821 s each on 16 vCPUs (AMD EPYC, Intel Xeon).", "r²SCAN response to a field in VASP, 4 runs (100 to 103 atoms): 1,228 to 2,630 s each on 16 vCPUs (AMD EPYC, Intel Xeon).", "r²SCAN+rVV10 force constants in VASP, 4 runs (100 to 103 atoms): 494 to 911 s each on 16 vCPUs (AMD EPYC).", "r²SCAN+rVV10 elastic constants in VASP, 6 runs (100 to 103 atoms): 821 to 1,701 s each on 16 vCPUs (AMD EPYC).", "HSE06 levels in VASP, 4 runs (100 to 103 atoms): 215 to 351 s each on 16 vCPUs (AMD EPYC, Intel Xeon).", "r²SCAN optical spectrum in VASP, 4 runs (100 to 103 atoms): 633 to 1,221 s each on 16 vCPUs (AMD EPYC, Intel Xeon)."]}